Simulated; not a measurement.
{"material": "amorphous B₃₇Al₃₆Si₂₇ oxynitride with 32% N", "family": "silicate glasses and oxynitrides", "design": {"base": "B", "second": "Al", "second_percent": 36, "third": "Si", "third_percent": 27, "fourth": null, "fourth_percent": 0, "nitrogen": 32}, "nominal_atomic_percent": {"Al": 14.94, "B": 15.36, "N": 18.72, "O": 39.78, "Si": 11.21}, "method": "One cell of this glass, which learned potentials quenched from the melt and DFT then relaxed. One cell's values scatter about the glass's. Springs kept the hot anions from pairing. So fast a quench leaves more disorder than a real glass has, and the composition may really crystallise or unmix. VASP then calculated the cells in r²SCAN+rVV10 at one k-point, without spin. A cell counts as relaxed if no force is over 0.15 eV/Å. A learned potential proposes how the ions follow a strain or a field, and directions in which it slides are pinned. That can leave one cell's modulus a fifth too high. The moduli are Voigt's averages, an upper bound. Neighbours are counted within 1.32 times the cation's usual distance to its three nearest anions, and their means are over the cations. The mean bond length averages each kind of bond's median. The formation energy is from the elements' crystals and molecules, whose runs had their own cutoff and k-meshes, with no correction. The electrons' responses are plain r²SCAN's. The spectrum is of independent electrons on a finer mesh, with the empty bands raised by HSE06's shift. Tauc's line is fitted where α is 30,000 to 200,000 per cm, and no gap is given where it ends well below the cells' lowest transitions. The index is at 633 nm, from ε∞ in a finite field, with that spectrum's dispersion.", "check_against_measurements": {"summary": "Against measurements on dense films and bulk glasses of oxides and oxynitrides, this method's mean error, and its root-mean-square error in a change, were: density 1% low and 5% (45 cases); Young's modulus 18% low and 21% (29 cases); index 1% high and 3% (34 cases); dielectric constant κ 3% low and 37% (76 cases); Tauc gap 13% low and 23% (31 cases, and 1 with no value). Over amorphous materials of all sorts, they were 1% high and 2% for 50 bond lengths, and 1% high and 13% for 53 coordination numbers. No formation energy or thermal conductivity was compared.", "properties": {"density": {"bar": "met", "least_change_taken_as_resolved": "12%"}, "Young's modulus": {"bar": "missed, with an error in a change of 21% (23% among films), against a bar of 11% and 64% for predicting no change", "least_change_taken_as_resolved": "26%"}, "refractive index": {"bar": "missed, with an error in a change of 4.1% among films, against a bar of 3.5% and 19% for predicting no change", "least_change_taken_as_resolved": "7%"}, "dielectric constant κ": {"bar": "missed, with an error in a change of 37% (45% among films), against a bar of 15% and 90% for predicting no change", "least_change_taken_as_resolved": "57%"}, "Tauc gap": {"bar": "missed, with an error in a change of 23%, against a bar of 9% and 39% for predicting no change", "least_change_taken_as_resolved": "26%"}, "mean bond length": {"bar": "missed, with an error in a change of 2.7% among films, against a bar of 2% and 22% for predicting no change", "least_change_taken_as_resolved": "4%"}, "mean coordination number": {"bar": "missed, with an error in a change of 13% (15% among films), against a bar of 10% and 69% for predicting no change", "least_change_taken_as_resolved": "17%"}}}, "caution": "Some of these results are doubtful; see the notes after them.", "atoms_in_the_cell": {"Al": 15, "B": 15, "N": 18, "O": 40, "Si": 11}, "density_g_per_cm3": 2.476, "youngs_modulus_gpa": 105.702, "mean_coordination": 3.61, "mean_bond_length_angstrom": 1.66, "formation_energy_ev_per_atom": -2.261, "bulk_modulus_gpa": 77.676, "shear_modulus_gpa": 41.51, "failures": [], "structure_from_the_learned_potential": {"cubic_cell_side_angstrom": 10.589, "positions_angstrom": {"Al": [[7.197, 8.241, 1.991], [8.933, 7.535, 6.706], [3.052, 5.451, 2.483], [0.911, 2.308, 6.079], [7.245, 8.261, 9.39], [9.631, 4.541, 7.203], [4.991, 9.919, 5.282], [6.648, 3.232, 6.075], [0.968, 7.238, 6.911], [3.13, 4.426, 6.969], [10.32, 8.647, 9.044], [3.768, 1.845, 5.054], [1.285, 10.432, 1.11], [6.826, 5.874, 0.634], [7.416, 5.431, 8.224]], "B": [[4.998, 3.791, 3.735], [5.877, 0.109, 1.417], [2.786, 8.562, 2.685], [5.683, 5.868, 3.283], [4.953, 5.657, 5.68], [8.186, 4.238, 2.567], [7.657, 1.917, 1.901], [2.971, 0.39, 3.289], [9.574, 5.962, 9.482], [2.632, 6.821, 8.405], [0.55, 2.993, 0.435], [9.339, 2.124, 9.47], [2.025, 8.736, 9.642], [4.338, 8.178, 9.517], [7.868, 0.028, 5.185]], "N": [[6.183, 5.388, 9.579], [1.651, 7.805, 8.652], [5.988, 5.925, 4.709], [10.329, 8.671, 7.167], [0.059, 2.595, 4.408], [8.66, 10.416, 6.359], [2.501, 1.701, 3.584], [7.802, 4.751, 6.483], [3.957, 6.93, 8.872], [8.713, 1.582, 8.501], [4.799, 4.795, 2.843], [5.241, 2.969, 4.731], [2.467, 9.838, 2.466], [9.046, 4.88, 8.969], [6.955, 1.036, 1.326], [4.98, 5.082, 6.984], [8.381, 2.798, 2.684], [3.045, 7.3, 3.075]], "O": [[3.617, 5.81, 5.226], [7.531, 7.508, 0.379], [6.002, 9.443, 1.901], [4.617, 0.486, 1.027], [7.686, 7.24, 7.981], [3.84, 2.916, 0.423], [1.804, 7.719, 5.49], [0.288, 3.423, 7.191], [8.668, 0.487, 3.975], [10.401, 10.54, 2.011], [9.957, 7.108, 9.879], [6.488, 0.009, 7.985], [3.576, 4.322, 8.9], [10.142, 6.18, 6.763], [2.977, 5.415, 0.74], [4.271, 1.138, 9.066], [8.574, 9.487, 9.073], [3.293, 8.948, 10.062], [5.579, 8.633, 9.567], [1.373, 3.672, 10.185], [4.452, 0.635, 6.444], [4.378, 8.324, 5.359], [0.802, 0.596, 6.455], [5.955, 2.517, 7.495], [0.718, 2.766, 1.74], [8.237, 7.24, 5.177], [1.962, 4.381, 3.308], [7.869, 4.737, 1.371], [2.697, 2.899, 6.16], [2.168, 5.867, 7.479], [2.183, 0.978, 0.177], [9.935, 2.521, 10.531], [8.305, 4.981, 3.737], [6.641, 10.218, 4.969], [0.909, 9.379, 10.238], [10.5, 9.506, 4.552], [4.111, 0.19, 4.056], [7.994, 2.35, 5.373], [6.267, 6.658, 2.312], [8.659, 8.686, 2.76]], "Si": [[9.034, 2.207, 4.169], [9.628, 9.85, 3.221], [2.922, 4.099, 10.431], [10.352, 10.016, 6.113], [7.679, 5.748, 5.044], [4.822, 5.476, 8.653], [3.738, 1.337, 0.011], [3.191, 7.377, 4.837], [1.315, 2.89, 3.248], [5.28, 1.112, 7.815], [8.116, 0.146, 7.974]]}}, "structure_relaxed_by_dft": {"cubic_cell_side_angstrom": 10.583, "positions_angstrom": {"Al": [[7.191, 8.239, 1.98], [8.919, 7.532, 6.713], [3.064, 5.45, 2.468], [0.92, 2.311, 6.08], [7.234, 8.271, 9.385], [9.612, 4.537, 7.207], [4.973, 9.904, 5.292], [6.663, 3.213, 6.061], [0.96, 7.236, 6.923], [3.129, 4.474, 6.911], [10.308, 8.645, 9.044], [3.773, 1.842, 5.042], [1.282, 10.426, 1.123], [6.828, 5.869, 0.644], [7.385, 5.421, 8.222]], "B": [[4.999, 3.782, 3.721], [5.92, 0.122, 1.412], [2.818, 8.555, 2.675], [5.679, 5.867, 3.279], [4.967, 5.668, 5.693], [8.196, 4.232, 2.561], [7.696, 1.89, 1.863], [2.985, 0.393, 3.277], [9.565, 5.931, 9.485], [2.634, 6.845, 8.407], [0.549, 2.951, 0.425], [9.328, 2.088, 9.436], [2.022, 8.739, 9.661], [4.336, 8.181, 9.543], [7.853, 0.019, 5.187]], "N": [[6.169, 5.374, 9.597], [1.663, 7.842, 8.638], [5.985, 5.919, 4.707], [10.315, 8.669, 7.173], [0.072, 2.589, 4.398], [8.642, 10.398, 6.357], [2.524, 1.713, 3.551], [7.791, 4.751, 6.478], [3.955, 6.941, 8.891], [8.653, 1.617, 8.456], [4.814, 4.789, 2.819], [5.253, 2.971, 4.728], [2.473, 9.83, 2.467], [9.012, 4.858, 8.969], [7.049, 0.981, 1.248], [4.988, 5.122, 7.002], [8.375, 2.787, 2.675], [3.066, 7.291, 3.08]], "O": [[3.605, 5.784, 5.242], [7.529, 7.507, 0.37], [6.0, 9.45, 1.921], [4.659, 0.555, 1.06], [7.67, 7.235, 7.984], [3.808, 2.936, 0.426], [1.764, 7.681, 5.473], [0.282, 3.426, 7.184], [8.655, 0.477, 3.972], [10.402, 10.545, 2.029], [9.959, 7.086, 9.846], [6.467, 0.005, 7.977], [3.552, 4.334, 8.885], [10.128, 6.18, 6.794], [2.949, 5.432, 0.725], [4.269, 1.146, 9.074], [8.567, 9.494, 9.068], [3.284, 8.934, 10.115], [5.574, 8.652, 9.579], [1.346, 3.669, 10.17], [4.431, 0.636, 6.448], [4.341, 8.311, 5.385], [0.798, 0.599, 6.444], [5.941, 2.521, 7.477], [0.706, 2.765, 1.737], [8.25, 7.235, 5.175], [1.97, 4.386, 3.297], [7.914, 4.758, 1.366], [2.699, 2.918, 6.134], [2.162, 5.885, 7.482], [2.19, 0.973, 0.196], [9.966, 2.395, 10.505], [8.298, 4.964, 3.74], [6.619, 10.216, 4.972], [0.893, 9.367, 10.258], [10.484, 9.494, 4.554], [4.111, 0.186, 4.066], [8.011, 2.34, 5.373], [6.266, 6.663, 2.308], [8.66, 8.668, 2.746]], "Si": [[9.04, 2.194, 4.156], [9.615, 9.84, 3.222], [2.894, 4.113, 10.407], [10.34, 10.006, 6.115], [7.675, 5.747, 5.038], [4.808, 5.478, 8.668], [3.747, 1.35, 0.027], [3.166, 7.351, 4.842], [1.323, 2.892, 3.238], [5.265, 1.117, 7.811], [8.095, 0.154, 7.964]]}}, "notes_on_the_results": {"known_limit": "Over the 6 cells of amorphous B₃₇Al₃₆Si₂₇ oxynitride with 32% N, 15 of the 92 B atoms have only two neighbours. The learned potential's fast quench often leaves such atoms, so boron's coordination here, and the properties that depend on it, needn't be a real glass's."}, "run_times": ["melt and quench on the learned potential PET-MAD-S 1.6 (with VASP's single points, to correct its pressure), 6 runs (99 to 101 atoms): 6,448 to 6,896 s each on 4 vCPUs (AMD EPYC).", "r²SCAN+rVV10 relaxation in VASP, 6 runs (99 to 101 atoms): 236 to 427 s each on 16 vCPUs (AMD EPYC).", "r²SCAN response to a field in VASP, 4 runs (99 to 101 atoms): 611 to 1,380 s each on 16 vCPUs (AMD EPYC).", "r²SCAN+rVV10 force constants in VASP, 4 runs (99 to 101 atoms): 373 to 748 s each on 16 vCPUs (AMD EPYC, Intel Xeon).", "r²SCAN+rVV10 elastic constants in VASP, 6 runs (99 to 101 atoms): 527 to 898 s each on 16 vCPUs (AMD EPYC, Intel Xeon).", "HSE06 levels in VASP, 4 runs (99 to 101 atoms): 82 to 128 s each on 16 vCPUs (AMD EPYC, Intel Xeon).", "r²SCAN optical spectrum in VASP, 4 runs (99 to 101 atoms): 335 to 676 s each on 16 vCPUs (AMD EPYC, Intel Xeon)."]}